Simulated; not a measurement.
{"formula": "PbSe2", "space_group": "C2/m", "property": "electronic permittivity and Born charges", "method": {"name": "HSE06 perturbation theory, with the ions held, on the structure from r²SCAN+rVV10", "program": "dft", "known_error": "In our tests of HSE06 on 19 crystals without moments, the electronic permittivity was typically 2% from the measured one, and at worst 35% too low."}, "notes": ["The indices and the reflectance, at normal incidence, hold well below the gap and above the vibrations, and the polarisability is by Clausius and Mossotti's relation. A single permittivity is a mean over directions, and the single index and the reflectance follow from the mean electronic permittivity. The principal indices are listed lowest first, and the birefringence is their spread.", "Tensors have x along a and y in the plane of a and b, and a Born tensor is that of the atom at its site's listed position, with a row for each direction of the field. An element's sites are numbered in the structure's order.", "The values leave out spin–orbit coupling.", "The remaining notes are on the crystal's structure and ground state.", "With spin–orbit coupling a gap in r²SCAN+rVV10 is usually too narrow, so it needn't be nearer the real one than the gap without."], "caution": "Some of these results are doubtful; see the notes after them.", "values": {"electronic_permittivity": 10.1, "refractive_index": 3.18, "principal_refractive_indices": [2.981, 3.147, 3.396], "birefringence": 0.415, "reflectance_below_the_gap": 0.272, "electronic_polarisability_Å3_per_formula_unit": 16.2, "electronic_permittivity_tensor": [[11.4, 0, 0.66], [0, 9.91, 0], [0.66, 0, 9.07]], "born_charges_e": [{"site": "Pb", "mean": 3.75, "tensor": [[3.6, 0, 0.13], [0, 4.47, 0], [0.62, 0, 3.18]]}, {"site": "Se1", "mean": -1.8, "tensor": [[-1.34, 0, 0.01], [0, -1.91, 0], [0.15, 0, -2.13]]}, {"site": "Se2", "mean": -1.95, "tensor": [[-2.26, 0, -0.14], [0, -2.55, 0], [-0.76, 0, -1.05]]}]}, "structure": {"cell": {"a": 10.171, "b": 4.447, "c": 8.493, "beta": 110.53}, "sites": [["Pb", "4i", 0.2, 0, 0.2301], ["Se", "4i", 0.1231, 0, 0.5349], ["Se", "4i", 0.4898, 0, 0.1355]], "relaxed_in": "r²SCAN+rVV10", "starting_structure": "a calculated one from the Alexandria database"}, "ground_state": {"method": "r²SCAN+rVV10", "program": "dft", "energy_above_hull_meV_per_atom": 98, "magnetic_order": "none"}, "notes_on_the_results": {"notes": ["Where the gap without exact exchange is narrow or closed, as it is here, HSE06's electronic permittivity can be far off. In our test on PbS, as HSE06 relaxed it, it was 24% too low.", "The structure's stability wasn't tested in HSE06. In r²SCAN+rVV10 a vibration at Γ is imaginary, at 22i cm⁻¹.", "The remaining notes are on the crystal's structure and ground state.", "Another structure of this formula, one from the Materials Project in space group I4/mcm, lies 68 meV per atom below the crystal.", "Spin–orbit coupling narrows the gap in r²SCAN+rVV10 little, if at all. In our tests on such compounds of Pb, Bi or Po, that gap was typically 20 to 30% narrower than HSE06's, which may itself be too wide."]}, "run_times": {"this_property": ["HSE06 single point (6 atoms, 50 k-points): 22 s on 16 vCPUs (Intel Xeon).", "HSE06 DFPT permittivity and Born charges with their ground state (6 atoms, 50 k-points, 600-point non-uniform k-mesh for the field's response in a reduced basis, 18-point k-mesh for the exact exchange in that response): 16 min on 32 vCPUs (Intel Xeon).", "Together these used 8.8 vCPU-hours."]}}